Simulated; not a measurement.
{"formula": "PrRh3B", "space_group": "Pm-3m", "property": "surface energy and work function", "of": {"face": "(1 1 1)", "termination": "half a plane of B, with PrRh3 at 1.23 Å beneath it as cut"}, "method": {"name": "r²SCAN on a slab", "program": "our DFT code", "known_error": "In our r²SCAN tests on four faces of Fe and Ni, work functions were 0.25 to 1.0 eV too low, and Fe's mean surface energy matched measurement; other magnets' are untested."}, "notes": ["The slab was started in the crystal's magnetic order, and no other was tried at the face.", "The surface stress is rough: in our test on one face of a metal, it went from 0.8 to 1.9 N/m with the mesh and the thickness.", "The cut leaves half of one plane on each side, and a face that ends in a whole plane can have very different values.", "The cut breaks 19.2 Pr–Rh (3.00 Å), 19.2 Rh–Rh (3.00 Å) and 9.6 Rh–B (2.12 Å) bonds per nm², for the two new faces together.", "The slab is bare and stoichiometric. A learned potential (PET-OMat) chose its cut and starting positions, from which r²SCAN relaxed it. A reconstruction may have been missed, and no other thickness was tried.", "The remaining notes are on the crystal's structure and ground state.", "Pr is calculated as trivalent, with its 4f electrons held in the core, so their moment and levels are left out. Its PAW file is pslibrary's, regenerated with an added f projector that was set by agreement with VASP."], "caution": "The crystal's structure or ground state is in some doubt; see the notes after the results.", "structure": {"cell": {"a": 4.246}, "sites": [["Pr", "1a", 0, 0, 0], ["Rh", "3c", 0, 0.5, 0.5], ["B", "1b", 0.5, 0.5, 0.5]], "relaxed_in": "r²SCAN", "starting_structure": "a measured one from the Crystallography Open Database", "slab": {"atoms": 50, "thickness_A": 12.3, "surface_cell": {"a": 6.01, "b": 10.4, "gamma": 90.0}}}, "values": {"surface_energy_J_per_m2": 1.99, "work_function_eV": 4.14, "tensile_surface_stress_averaged_over_directions_N_per_m": 1.9, "outer_atoms_move_out_from_slab_middle_A": {"B": -0.27}}, "ground_state": {"method": "r²SCAN", "program": "our DFT code", "energy_above_hull_meV_per_atom": 0, "magnetic_order_without_4f_moments": "ferromagnetic", "kind_of_order_is_decided_in_this_method": false}, "notes_on_the_results": {"notes": ["Another cut of this face gives 1.99 J/m², as the mean of its two sides.", "The remaining notes are on the crystal's structure and ground state.", "The magnetic order is undecided, since the lowest states are too close to rank with confidence. DFT often gives a metal weak moments, outside its 4f shells, that the real one lacks, so this one's may not be real. In the real crystal, ordered 4f spins can induce such weak moments, and set their order."]}, "run_times": {"this_property": ["The learned potential PET-OMat, first guess at the structure, which DFT may not use (5 atoms): 7 s on 4 vCPUs (AMD EPYC).", "The learned potential PET-OMat, screening and relaxations of candidate slabs, 3 runs (at most 96 atoms): from 24 s (1 face) to 92 s (7 faces) on 16 vCPUs, summing to 2.4 min.", "Our DFT code, r²SCAN relaxation in a fixed cell, 3 runs (spin-polarised, cell with vacuum, 5 steps): from 29 s (25 atoms, 36 k-points) to 2.5 min (40 atoms, 30 k-points) on 16 vCPUs (AMD EPYC), summing to 4.7 min.", "Our DFT code, r²SCAN relaxation in a fixed cell (50 atoms, 24 k-points, spin-polarised, cell with vacuum, 5 steps): 8 s on one H100 GPU.", "Our DFT code, r²SCAN single point, 6 runs: from 23 s (10 atoms, 1,386 k-points) to 2.1 min (50 atoms, 54 k-points, spin-polarised, cell with vacuum) on 16 vCPUs, summing to 5.2 min.", "Our DFT code, r²SCAN single point, 2 runs (5 atoms, spin-polarised): 24 s (2,704 k-points) and 32 s (2,187 k-points) on 4 vCPUs (Intel Xeon).", "Our DFT code, r²SCAN relaxation in a fixed cell, 2 runs (spin-polarised, cell with vacuum): 40 s (15 atoms, 81 k-points, 5 steps) and 72 s (20 atoms, 54 k-points, 6 steps) on 16 vCPUs (Intel Xeon).", "Our DFT code, r²SCAN single point, 2 runs (spin-polarised, cell with vacuum): 27 s (15 atoms, 169 k-points) and 65 s (20 atoms, 117 k-points) on 16 vCPUs (Intel Xeon).", "Our DFT code, r²SCAN single point (5 atoms, 2,574 k-points, spin-polarised): 1.9 min on 4 vCPUs (Intel Xeon).", "Together these used 4.4 vCPU-hours and 8 s of an H100.", "These runs were for 5 cuts of its faces together."]}}